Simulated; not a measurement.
{"formula": "Ru2Si", "space_group": "Pnma", "property": "Bader charges", "method": {"name": "r²SCAN, with Bader's analysis of the density", "program": "our DFT code", "known_error": "In our tests on over 100 crystals, our DFT code's and VASP's mean charges of an element differed by 0.01 e in the median, and by about 0.3 e at most, in perchlorates, where our DFT code's match a calculation with all the electrons."}, "notes": ["Sites are numbered by element in the order of the structure's list, and are given only where an element's atoms differ by 0.05 e or more.", "A Bader charge is not an oxidation state: in a salt it's usually smaller, and in an alloy it also counts how the atoms share the space.", "Our own script averages the atoms' charges, and gives any maximum of the density on a bond between two like atoms of a non-metal or metalloid to those atoms.", "Electrons between the atoms, as in an electride, count as an atom's unless the density has a maximum there."], "values": {"mean_charges_e": {"Ru": -0.37, "Si": 0.75}, "charges_of_unlike_sites_e": {"Ru1": -0.32, "Ru2": -0.42}, "mean_basin_volumes_Å3": {"Ru": 14.6, "Si": 9.7}}, "structure": {"cell": {"a": 5.263, "b": 4.004, "c": 7.394}, "sites": [["Ru", "4c", 0.0142, 0.25, 0.2124], ["Ru", "4c", 0.1671, 0.25, 0.5651], ["Si", "4c", 0.2003, 0.25, 0.9021]], "relaxed_in": "r²SCAN", "starting_structure": "a calculated one from the Materials Project"}, "ground_state": {"method": "r²SCAN", "program": "our DFT code", "energy_above_hull_meV_per_atom": 39, "magnetic_order": "none"}, "run_times": {"this_property": ["Our DFT code, r²SCAN single point with Bader charges (12 atoms, 560 k-points): 79 s on 4 vCPUs (Intel Xeon)."]}}